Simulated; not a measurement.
{"material": "amorphous Ta₅₁Al₂₆Ge₂₃ oxide", "family": "optical oxide films and glasses", "design": {"base": "Ta", "second": "Al", "second_percent": 26, "third": "Ge", "third_percent": 23, "fourth": null, "fourth_percent": 0}, "nominal_atomic_percent": {"Al": 8.32, "Ge": 7.36, "O": 68.0, "Ta": 16.32}, "method": "One cell of this glass, which learned potentials quenched from the melt and DFT then relaxed. One cell's values scatter about the glass's. Springs kept the hot anions from pairing. So fast a quench leaves more disorder than a real glass has, and the composition may really crystallise or unmix. VASP then calculated the cells in r²SCAN+rVV10 at one k-point, without spin. A cell counts as relaxed if no force is over 0.15 eV/Å. A learned potential proposes how the ions follow a strain or a field, and directions in which it slides are pinned. That can leave one cell's modulus a fifth too high. The moduli are Voigt's averages, an upper bound. Neighbours are counted within 1.32 times the cation's usual distance to its three nearest anions, and their means are over the cations. The mean bond length averages each kind of bond's median. The formation energy is from the elements' crystals and molecules, whose runs had their own cutoff and k-meshes, with no correction. The electrons' responses are plain r²SCAN's. The spectrum is of independent electrons on a finer mesh, with the empty bands raised by HSE06's shift. Tauc's line is fitted where α is 30,000 to 200,000 per cm, and no gap is given where it ends well below the cells' lowest transitions. The index is at 633 nm, from ε∞ in a finite field, with that spectrum's dispersion.", "check_against_measurements": {"summary": "Against measurements on dense films and bulk glasses of oxides and oxynitrides, this method's mean error, and its root-mean-square error in a change, were: density 1% low and 5% (45 cases); Young's modulus 18% low and 21% (29 cases); index 1% high and 3% (34 cases); dielectric constant κ 3% low and 37% (76 cases); Tauc gap 13% low and 23% (31 cases, and 1 with no value). Over amorphous materials of all sorts, they were 1% high and 2% for 50 bond lengths, and 1% high and 13% for 53 coordination numbers. No formation energy or thermal conductivity was compared.", "properties": {"density": {"bar": "met", "least_change_taken_as_resolved": "12%"}, "Young's modulus": {"bar": "missed, with an error in a change of 21% (23% among films), against a bar of 11% and 64% for predicting no change", "least_change_taken_as_resolved": "26%"}, "refractive index": {"bar": "missed, with an error in a change of 4.1% among films, against a bar of 3.5% and 19% for predicting no change", "least_change_taken_as_resolved": "7%"}, "dielectric constant κ": {"bar": "missed, with an error in a change of 37% (45% among films), against a bar of 15% and 90% for predicting no change", "least_change_taken_as_resolved": "57%"}, "Tauc gap": {"bar": "missed, with an error in a change of 23%, against a bar of 9% and 39% for predicting no change", "least_change_taken_as_resolved": "26%"}, "mean bond length": {"bar": "missed, with an error in a change of 2.7% among films, against a bar of 2% and 22% for predicting no change", "least_change_taken_as_resolved": "4%"}, "mean coordination number": {"bar": "missed, with an error in a change of 13% (15% among films), against a bar of 10% and 69% for predicting no change", "least_change_taken_as_resolved": "17%"}}}, "atoms_in_the_cell": {"Al": 8, "Ge": 7, "O": 66, "Ta": 16}, "density_g_per_cm3": 6.091, "youngs_modulus_gpa": 99.346, "mean_coordination": 5.226, "mean_bond_length_angstrom": 1.9, "formation_energy_ev_per_atom": -2.754, "static_dielectric_constant": 12.752, "refractive_index": 1.94, "tauc_gap_ev": 4.675, "bulk_modulus_gpa": 69.016, "shear_modulus_gpa": 39.42, "electronic_dielectric_constant": 3.635, "hse06_gap_between_levels_at_gamma_ev": 4.38, "failures": [], "structure_from_the_learned_potential": {"cubic_cell_side_angstrom": 10.885, "positions_angstrom": {"Al": [[10.1, 6.594, 6.658], [2.663, 8.878, 2.027], [7.906, 8.372, 5.283], [7.49, 5.58, 6.91], [1.743, 3.869, 0.596], [1.291, 3.763, 7.813], [3.602, 3.863, 9.458], [8.051, 8.098, 8.625]], "Ge": [[4.477, 6.148, 7.188], [5.518, 2.418, 3.086], [10.085, 1.932, 4.279], [0.486, 4.633, 4.935], [3.428, 6.436, 0.515], [5.293, 2.109, 10.725], [7.402, 10.571, 7.745]], "O": [[9.772, 7.796, 5.312], [4.172, 5.042, 5.907], [6.209, 0.971, 3.778], [7.573, 7.057, 9.993], [0.715, 4.955, 1.443], [3.07, 3.155, 7.837], [3.325, 7.541, 7.16], [0.475, 2.246, 8.206], [10.736, 7.393, 2.809], [1.651, 3.872, 6.021], [6.092, 6.415, 7.618], [10.826, 9.672, 3.816], [3.504, 5.543, 8.586], [2.205, 8.859, 3.741], [8.143, 9.139, 6.942], [3.988, 9.089, 9.167], [7.523, 6.602, 5.288], [3.422, 2.132, 10.257], [7.998, 1.315, 8.138], [9.06, 4.858, 0.12], [7.645, 4.019, 8.113], [4.209, 3.032, 4.08], [0.367, 1.02, 5.157], [8.153, 9.241, 3.733], [6.393, 5.169, 0.406], [5.369, 3.513, 9.587], [7.202, 2.522, 0.004], [1.081, 2.188, 0.699], [6.131, 8.879, 5.025], [3.832, 10.606, 4.069], [0.457, 0.23, 10.277], [4.839, 2.186, 1.523], [0.838, 7.296, 6.66], [1.258, 6.107, 4.388], [5.431, 2.596, 6.562], [4.901, 7.302, 0.065], [1.313, 8.704, 8.813], [10.633, 7.34, 0.097], [0.012, 3.42, 3.786], [2.145, 6.827, 10.254], [7.243, 4.267, 5.683], [6.714, 0.497, 6.297], [2.947, 7.158, 1.971], [8.722, 6.652, 7.706], [2.44, 0.335, 8.436], [9.995, 5.012, 5.924], [8.577, 7.449, 1.602], [8.69, 2.122, 5.341], [6.577, 8.989, 0.84], [3.387, 4.658, 0.423], [6.768, 3.626, 3.124], [4.426, 10.268, 6.672], [3.918, 9.738, 1.114], [0.658, 5.408, 8.169], [9.917, 1.226, 2.654], [9.444, 9.061, 9.266], [1.259, 9.538, 1.122], [9.759, 10.03, 1.053], [9.044, 5.268, 2.96], [6.441, 6.39, 2.714], [1.686, 3.753, 9.717], [1.728, 0.633, 2.787], [5.539, 0.466, 10.225], [1.727, 9.57, 6.045], [6.751, 9.445, 8.942], [2.851, 1.393, 5.668]], "Ta": [[5.136, 9.572, 10.63], [7.403, 5.267, 3.822], [3.021, 9.649, 7.645], [0.403, 0.521, 1.508], [9.534, 8.922, 2.61], [7.43, 4.164, 10.153], [3.695, 3.108, 5.929], [6.794, 7.083, 0.796], [5.442, 10.543, 4.982], [0.776, 7.948, 4.692], [1.598, 1.62, 9.541], [10.053, 5.955, 1.383], [0.059, 9.052, 10.295], [7.351, 2.508, 6.66], [1.951, 0.041, 4.644], [1.874, 6.802, 8.39]]}}, "structure_relaxed_by_dft": {"cubic_cell_side_angstrom": 10.843, "positions_angstrom": {"Al": [[10.082, 6.553, 6.635], [2.639, 8.862, 1.997], [7.875, 8.324, 5.268], [7.468, 5.521, 6.913], [1.746, 3.857, 0.595], [1.274, 3.783, 7.767], [3.59, 3.867, 9.419], [7.979, 7.992, 8.607]], "Ge": [[4.483, 6.157, 7.166], [5.524, 2.403, 3.071], [10.047, 1.916, 4.257], [0.511, 4.623, 4.863], [3.417, 6.417, 0.512], [5.269, 2.1, 10.678], [7.382, 10.485, 7.751]], "O": [[9.73, 7.761, 5.277], [4.234, 5.028, 5.892], [6.234, 0.972, 3.776], [7.561, 6.936, 9.985], [0.754, 4.964, 1.454], [3.047, 3.14, 7.815], [3.308, 7.523, 7.091], [0.429, 2.282, 8.165], [10.702, 7.399, 2.795], [1.676, 3.889, 5.98], [6.098, 6.405, 7.646], [10.777, 9.66, 3.805], [3.489, 5.543, 8.553], [2.198, 8.863, 3.707], [8.09, 9.047, 6.937], [3.926, 9.02, 9.124], [7.497, 6.558, 5.314], [3.388, 2.149, 10.231], [7.968, 1.272, 8.167], [9.032, 4.808, 0.179], [7.634, 3.986, 8.107], [4.221, 3.04, 4.064], [0.378, 1.024, 5.149], [8.109, 9.261, 3.751], [6.321, 5.125, 0.464], [5.353, 3.507, 9.534], [7.179, 2.5, 0.022], [1.038, 2.202, 0.681], [6.086, 8.782, 5.012], [3.849, 10.581, 4.028], [0.446, 0.234, 10.221], [4.816, 2.147, 1.523], [0.844, 7.285, 6.605], [1.295, 6.091, 4.322], [5.414, 2.548, 6.561], [4.894, 7.273, 0.03], [1.267, 8.686, 8.754], [10.571, 7.313, 0.088], [0.044, 3.388, 3.729], [2.13, 6.833, 10.225], [7.21, 4.222, 5.684], [6.733, 0.457, 6.278], [2.966, 7.15, 1.975], [8.715, 6.585, 7.694], [2.42, 0.363, 8.377], [9.983, 4.982, 5.874], [8.542, 7.429, 1.617], [8.663, 2.102, 5.326], [6.542, 8.949, 0.847], [3.389, 4.64, 0.418], [6.776, 3.614, 3.082], [4.444, 10.236, 6.652], [3.877, 9.722, 1.073], [0.633, 5.423, 8.126], [9.841, 1.197, 2.641], [9.346, 9.014, 9.226], [1.208, 9.497, 1.127], [9.682, 10.012, 1.014], [9.046, 5.275, 3.0], [6.433, 6.389, 2.744], [1.67, 3.775, 9.671], [1.723, 0.669, 2.752], [5.496, 0.467, 10.119], [1.729, 9.541, 6.012], [6.679, 9.342, 8.919], [2.856, 1.384, 5.634]], "Ta": [[5.109, 9.524, 10.558], [7.392, 5.234, 3.843], [3.0, 9.637, 7.59], [0.379, 0.53, 1.479], [9.469, 8.923, 2.595], [7.398, 4.162, 10.151], [3.683, 3.102, 5.903], [6.755, 7.038, 0.837], [5.453, 10.476, 4.955], [0.777, 7.927, 4.658], [1.577, 1.649, 9.483], [10.034, 5.945, 1.404], [0.013, 9.034, 10.239], [7.326, 2.46, 6.666], [1.952, 0.044, 4.588], [1.867, 6.808, 8.355]]}}, "run_times": ["melt and quench on the learned potential PET-MAD-S 1.6 (with VASP's single points, to correct its pressure), 6 runs (97 to 103 atoms): 4,322 to 6,816 s each on 4 vCPUs (Intel Xeon).", "r²SCAN+rVV10 relaxation in VASP, 6 runs (97 to 103 atoms): 423 to 4,990 s each on 16 vCPUs (AMD EPYC, Intel Xeon).", "r²SCAN response to a field in VASP, 4 runs (97 to 103 atoms): 1,376 to 2,833 s each on 16 vCPUs (AMD EPYC, Intel Xeon).", "r²SCAN+rVV10 force constants in VASP, 4 runs (97 to 103 atoms): 832 to 1,001 s each on 16 vCPUs (AMD EPYC, Intel Xeon).", "r²SCAN+rVV10 elastic constants in VASP, 6 runs (97 to 103 atoms): 1,670 to 2,721 s each on 16 vCPUs (AMD EPYC, Intel Xeon).", "HSE06 levels in VASP, 4 runs (97 to 103 atoms): 257 to 318 s each on 16 vCPUs (AMD EPYC).", "r²SCAN optical spectrum in VASP, 4 runs (97 to 103 atoms): 565 to 898 s each on 16 vCPUs (AMD EPYC, Intel Xeon)."]}